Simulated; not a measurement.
{"formula": "C32H30Fe2N4O2", "space_group": "P-1", "property": "Mössbauer parameters", "of": {"nucleus": "57Fe"}, "method": {"name": "r²SCAN+rVV10", "program": "dft", "known_error": "In our tests its isomer shifts missed 37 measured ones by 0.07 mm/s on average, and its splittings were typically a quarter off, but far more in FeSi, FeP and FeSe and where d orbitals are nearly degenerate."}, "notes": ["The parameters are for atoms at rest. Velocities are for the γ ray of 14.41 keV. The splitting has the sign of eQVzz, for the excited level's tabulated quadrupole moment Q of +160 mb (Stone, IAEA, INDC(NDS)-0833, 2021).", "The isomer shift is against α-iron, at room temperature, from the density at the nucleus by a straight line that is fitted to the measured shifts of 37 sites.", "The remaining notes are on the crystal's structure and ground state.", "In a crystal of molecules, the gap in r²SCAN+rVV10 was typically 35 to 45% narrower than by G₀W₀ in our tests."], "caution": "The crystal's structure or ground state is in some doubt; see the notes after the results.", "structure": {"cell": {"a": 6.981, "b": 9.975, "c": 10.367, "alpha": 63.28, "beta": 76.28, "gamma": 72.23}, "sites": [["N", "2i", -0.0022, 0.1283, 0.1284], ["N", "2i", 0.1845, 0.8638, 0.7873], ["H", "2i", 0.0488, 0.7226, 0.3205], ["H", "2i", 0.0555, 0.4626, 0.1148], ["H", "2i", 0.0819, 0.9156, 0.3983], ["H", "2i", 0.0585, 0.3764, 0.4011], ["H", "2i", 0.1105, 0.0977, 0.3561], ["H", "2i", 0.3303, 0.6064, 0.4721], ["H", "2i", 0.3436, 0.7312, 0.1009], ["H", "2i", 0.3332, 0.4693, 0.9343], ["H", "2i", 0.331, 0.249, 0.5334], ["H", "2i", 0.3415, 0.2351, 0.1188], ["H", "2i", 0.3864, 0.1115, 0.9879], ["H", "2i", 0.4036, 0.8514, 0.2764], ["H", "2i", 0.3937, 0.3028, 0.2361], ["H", "2i", 0.419, 0.105, 0.293], ["H", "2i", 0.569, 0.5099, 0.6795], ["Fe", "2i", 0.24, 0.3727, 0.7443], ["C", "2i", 0.0109, 0.0188, 0.4198], ["C", "2i", 0.0484, 0.8171, 1.0057], ["C", "2i", 0.0737, 0.5914, 0.6527], ["C", "2i", 0.0752, 0.5463, 0.8042], ["C", "2i", 0.0926, 0.2375, 0.7252], ["C", "2i", 0.1122, 0.1899, 0.8751], ["C", "2i", 0.1912, 0.9117, 0.637], ["C", "2i", 0.2784, 0.5807, 0.5856], ["C", "2i", 0.2618, 0.7747, 0.0086], ["C", "2i", 0.2805, 0.508, 0.8307], ["C", "2i", 0.2911, 0.2245, 0.6477], ["C", "2i", 0.3459, 0.8058, 0.8674], ["C", "2i", 0.3238, 0.1505, 0.8881], ["C", "2i", 0.4058, 0.5291, 0.6957], ["C", "2i", 0.4335, 0.1709, 0.7487], ["C", "2i", 0.4397, 0.2103, 0.198], ["O", "2i", 0.3511, 0.8963, 0.5618]], "relaxed_in": "r²SCAN+rVV10", "starting_structure": "a measured one from the Crystallography Open Database"}, "values": {"sites": {"Fe": {"isomer_shift_mm_per_s": 0.41, "quadrupole_splitting_mm_per_s": 1.91, "Vzz_1e21_V_per_m2": 11.5, "asymmetry": 0.04, "Vzz_axis": "at 37° to its shortest bond (to C)"}}}, "ground_state": {"method": "r²SCAN+rVV10", "program": "dft", "energy_above_hull_meV_per_atom": 214, "magnetic_order": "none"}, "notes_on_the_results": {"notes": ["By Löwdin's projections, Fe's d orbitals hold 6.88 electrons, and dxy + dx²−y² − (dxz + dyz)/2 − dz² is +0.62, with z along the axis of Vzz. These counts move charge from anions to cations, so they compare only between sites with like neighbours, and to about 0.03 electron. A positive imbalance makes Vzz more positive, but uneven p orbitals, which aren't counted, often outweigh it.", "The remaining notes are on the crystal's structure and ground state.", "The crystal's relaxation moved far from the starting structure.", "Its volume ends 8% smaller than in the measured structure from which it began. The calculation leaves out thermal and zero-point expansion."]}, "run_times": {"this_property": ["r²SCAN+rVV10 single point with electric field gradients (70 atoms, 72 k-points): 27 s on 16 vCPUs (AMD EPYC).", "r²SCAN+rVV10 single point (70 atoms, 72 k-points): 51 s on 16 vCPUs (AMD EPYC).", "Together these used 21 vCPU-minutes."]}}